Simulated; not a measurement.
{"film": "amorphous In–Ga–Zn oxide (In:Ga:Zn = 1:3:6)", "defect": "an oxygen vacancy", "method": "Plane-wave PAW DFT in VASP 6.6.1, with the potentials In_d, Ga_d_GW, Zn, O and H, at 450 eV, in a periodic amorphous cell of about 72 metal atoms, made self-consistent at the one k-point (¼, ¼, ¼). Each run begins with a rough one in PBEsol, which in a charged cell gives a BRMIX warning, as it starts from neutral atoms. Every run is a single point at a structure that r²SCAN relaxed in our DFT code, in a cell that a learned potential had quenched. A defect's structure is a minimum from a search about one site. It needn't be the lowest there, nor its charge the stable one. The cell has one defect for about 100 O, and a uniform background cancels any charge. Its O are matched to the perfect film's by the least movement, which also names any vacant site, and a distance from the defect is from the nearest of that site and its H. r²SCAN and LAK are meta-GGAs, and HSE06 is a screened hybrid. A shift is a core electron's binding energy, as XPS sees it, less its element's mean in the perfect cell. An initial-state shift has no hole, and is that of the depth of r²SCAN's 1s level, for the metals too. A shift with the hole comes from the cost in total energy of taking an electron from one atom's O 1s, In 3d, Ga 2p or Zn 2p shell and out of the cell, while the valence electrons relax, without spin, and the atoms and the other core electrons are held. That cost less the 1s level's depth is set against its mean over eight O, or two atoms of that metal, drawn at random from the perfect cell, and the difference is added to the initial-state shift. A defect's cell is aligned with the perfect one on the levels of the half of the atoms that lie furthest from the defect. The atoms described are any hydroxyl's O, the nearest metal to any H on metal and, where electrons are trapped, the nearby metal or pair of metals whose spheres gain most s electrons in r²SCAN. Beside an H, those must also match the metals that hold the electrons in our DFT code. If that leaves no O or no metal, the most changed one is added, which is that within 4 Å whose 1s level the defect moves most, up or down. In, Ga and Zn count as bonded to O within 2.65, 2.35 and 2.5 Å, and to H within 2.45, 2.2 and 2.25, and H to O within 1.3.", "film's_making": "The film is modelled by 8 cubic, periodic and stoichiometric cells of 154 atoms, with no surface and no hydrogen of their own. A learned potential cooled each from a melt, at 10 K/ps from 1,900 to 700 K, at no pressure. r²SCAN relaxed the cells to zero pressure, though a cube keeps a shear stress of about 1 GPa, and aged them: it put a vacancy (neutral, and +2) or a proton at each O, or a hydride beside each metal atom, relaxed, undid that and relaxed again, and kept any form that was over 0.04 eV lower with no O–O or metal–metal bond. A wider search can still find lower ones. A sputtered or ALD film isn't made so, and its structure may differ.", "known_errors": "An initial-state shift can have the wrong sign beside a defect: in our first 450 or so defects, r²SCAN's hole added 0.4 to 1.0 eV at a hydroxyl, and took 0.3 to 1.0 eV from a metal with trapped electrons, 0.2 ± 0.1 from a hydride's metal and 0.1 ± 0.2 from an O beside a vacancy. Beside a charged defect that was alone, with no free carriers, the shifts would be roughly 0.2 eV higher for each positive charge and lower for each negative one, which can be 100% of them, and that isn't added. The few drawn atoms leave the zero of the shifts with a hole unsure by about 0.04 eV, or 8% of a shift of 0.5 eV. In five defects' cells, a cutoff of 600 eV or four k-points moved r²SCAN's shifts by at most 0.01 eV, or 2% of their mean size. Between gases, such shifts were within about 5% of those of PySCF with all electrons, though each metal had only two or three gases. No larger cell was tried, and no second code has repeated a film.", "lab_check": "Against hydroxyls' measured O 1s shifts in eight crystalline hydroxides and oxyhydroxides, r²SCAN's were 14% (0.16 eV) off on average, mostly too small, which passes our bar of 25%. LAK's and HSE06's were 12% off. In amorphous InGaZnO₄, ZnGa₂O₄ and ZnAl₂O₄, seven separations of O 1s from a metal's line, less the same in that metal's own oxide, were 92% (0.23 eV) off in r²SCAN, which misses that bar, though the sources themselves scatter by 0.1 to 0.3 eV. The shifts of metal–metal bonds in GaSe and InSe had the right sign and were 33% too small, but are too few for a test. No shift at a vacancy or a hydride was checked.", "series": "XPS shifts: oxygen vacancies in amorphous In–Ga–Zn oxide (In:Ga:Zn = 1:3:6)", "cell": {"name": "cell 3, site 120", "atoms_with_no_defect": "In7 Ga21 Zn42 O84", "side_Å": 12.53, "film's_density_g/cm³": 5.44}, "charge": "0", "metals_about_the_vacant_site_in_the_perfect_film": "GaZn3", "atoms_within_4_Å_of_the_defect_or_described_below,_by_their_numbers_in_this_cell,_xyz_in_Å": "the vacant site: 0.00 0.00 0.00; Zn 32: 0.03 -1.10 1.07; Ga 8: 1.37 0.72 -0.04; Zn 52: -1.16 1.64 -0.01; Zn 60: -1.25 -0.75 -1.83; O 118: 0.67 2.54 -0.09; O 111: -2.44 0.46 -0.97; O 99: 1.11 -2.62 0.48; O 115: 2.23 0.69 -1.72; O 129: -1.77 -1.78 1.54; O 88: 0.54 -0.40 2.90; O 124: 2.75 0.50 1.42; O 145: -1.43 -2.51 -1.27; O 70: -0.32 0.06 -3.22; O 91: -0.93 2.30 2.28; Zn 69: 0.78 -3.02 -1.32; Ga 24: -0.42 1.06 3.47; Ga 12: -2.22 -3.08 0.33; Ga 14: 2.37 -0.49 2.98; O 84: -3.33 0.62 1.84; In 5: 1.74 -0.43 -3.43; O 81: -2.00 3.41 0.30", "atoms": [{"line": "O 1s of atom 111", "is": "the most changed O within 4 Å", "neighbours_(and_how_many_O_each_metal_has)": "Zn at 1.91 Å (3 O), Ga at 1.93 Å (4 O), Zn at 1.99 Å (4 O), Zn at 2.17 Å (4 O)", "from_the_defect_Å": 2.67, "in_the_perfect_film": "Ga at 1.90 Å (4 O), Zn at 1.92 Å (4 O), Zn at 2.03 Å (4 O), Zn at 2.09 Å (5 O)", "moved_from_there_Å": 0.13, "initial-state_shift_in_r²SCAN_eV": 0.32, "of_which_the_change_from_the_perfect_film_eV": 0.48, "shift_with_the_hole_eV": {"r²SCAN": 0.12, "LAK": 0.08, "HSE06": 0.11}}, {"line": "Ga 2p of atom 8", "is": "a metal with a share of the trapped electrons", "neighbours": "O at 1.89, 1.95 and 2.02 Å; nearest metal Zn at 2.52 Å", "from_the_defect_Å": 1.55, "in_the_perfect_film": "O at 1.84, 1.85, 1.87 and 1.91 Å; nearest metal Zn at 2.86 Å", "moved_from_there_Å": 0.32, "s_electrons_gained_in_r²SCAN": 0.12, "initial-state_shift_in_r²SCAN_eV": 0.39, "of_which_the_change_from_the_perfect_film_eV": 0.08, "shift_with_the_hole_eV": {"r²SCAN": -0.19, "LAK": -0.16, "HSE06": -0.2}}, {"line": "Zn 2p of atom 32", "is": "a metal with a share of the trapped electrons", "neighbours": "O at 1.96, 1.98 and 2.03 Å; nearest metal Ga at 2.52 Å", "from_the_defect_Å": 1.53, "in_the_perfect_film": "O at 1.92, 1.94, 1.97 and 2.01 Å; nearest metal Ga at 3.00 Å", "moved_from_there_Å": 0.48, "s_electrons_gained_in_r²SCAN": 0.05, "initial-state_shift_in_r²SCAN_eV": 0.59, "of_which_the_change_from_the_perfect_film_eV": 0.85, "shift_with_the_hole_eV": {"r²SCAN": -0.08, "LAK": -0.12, "HSE06": -0.13}}], "other_atoms_within_4_Å": {"columns": "the atom (and its neighbours), its distance from the defect in Å, its initial-state shift in r²SCAN, and the change in that from the perfect film, in eV", "rows": ["Zn 52 (4 O, was 5 O) 2.01 0.90 0.51", "Zn 60 (3 O, was 4 O) 2.34 0.66 0.88", "O 118 (InGaZn2) 2.63 0.26 0.18", "O 99 (Zn3) 2.89 -0.39 -0.06", "O 115 (InGaZn) 2.90 0.12 -0.10", "O 129 (Ga2Zn) 2.94 0.10 0.09", "O 88 (Ga2Zn) 2.98 0.14 -0.15", "O 124 (Ga3) 3.13 0.40 -0.36", "O 145 (GaZn3) 3.15 0.32 0.18", "O 70 (In2Zn) 3.24 0.02 0.23", "O 91 (InGaZn2) 3.37 -0.04 0.02", "Zn 69 (4 O) 3.39 -0.03 0.07", "Ga 24 (4 O) 3.65 0.12 -0.05", "Ga 12 (4 O) 3.81 0.03 0.07", "Ga 14 (4 O) 3.84 0.39 -0.20", "O 84 (Ga2Zn) 3.85 -0.31 -0.04", "In 5 (5 O) 3.87 0.24 0.03", "O 81 (In2Zn2) 3.97 -0.12 -0.04"]}, "initial-state_shifts_in_r²SCAN_of_the_cell's_83_O": {"mean_change_from_the_perfect_film_of_the_12_within_4_Å_eV": 0.04, "greatest_eV": {"here": 1.11, "at_the_same_sites_in_the_perfect_film": 1.12}, "number_over_+0.8_eV": {"here": 1, "at_the_same_sites_in_the_perfect_film": 1}}, "mean_seconds_for_one_hole_on_16_vCPUs,_with_the_last_two_starting_from_r²SCAN's_orbitals": {"the start in PBEsol": 169, "r²SCAN": 207, "LAK": 275, "HSE06": 2227}, "run_times": ["r²SCAN ground state, with core levels and field gradients, in VASP, 2 runs (153 to 154 atoms): 355 to 665 s each on 16 vCPUs (AMD EPYC).", "single points with a core hole in r²SCAN, then LAK, then HSE06, in VASP, 3 runs (153 atoms): 2,637 to 3,120 s each on 16 vCPUs (AMD EPYC, Intel Xeon).", "LAK ground state, with core levels and field gradients, in VASP (153 atoms): 524 s on 16 vCPUs (Intel Xeon).", "HSE06 ground state, with core levels and field gradients, in VASP (153 atoms): 2,280 s on 16 vCPUs (Intel Xeon)."]}